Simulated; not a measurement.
{"formula": "Ag3ScF7", "space_group": "Cm", "property": "magnetic ground state among collinear orders", "method": {"name": "r²SCAN", "program": "dft", "known_error": "On oxides and halides that come out as metals without a U in our tests, it told rightly whether a magnet has a net moment or is an antiferromagnet in 25 of 44, and gave moments to 32 of 38 that have no magnetic order. Its competing phases and elements may have used one too. Put on one zero, their energies agreed within 0.13 meV per atom in nine of ten, but about one magnetic run in fifty ended in another state."}, "notes": ["The moments are spins alone, and a site's is that within a sphere whose radius is about 0.4 of its atom's shortest bond.", "A label such as Ag1 counts that element's sites, in the structure's order.", "Without a U, r²SCAN can turn an insulating oxide or halide with moments into a metal.", "r²SCAN can give a metal moments that are too large, or that the real one lacks, and can choose the wrong order."], "caution": "Some of these results are doubtful; see the notes after them.", "values": {"magnetic_order": "ferromagnetic", "kind_of_order_is_decided_in_this_method": false, "net_moment_μB_per_formula_unit": 1.0, "magnetisation_T": 0.075, "site_moments_μB": {"Ag1": 0.17, "Ag2": 0.25, "F1": 0.07, "F2": 0.08, "F4": 0.04, "F5": 0.04}, "spin_polarisation_at_fermi_level_percent": -100, "whole_band_gap_of_the_insulating_spin_eV": 2.9, "list_of_orders": [{"order": "parallel spins", "energy_meV_per_magnetic_atom": 0}, {"order": "spins opposed in none of the Ag2–Ag2 pairs at 3.49 Å, none of the Ag1–Ag2 pairs at 3.58 Å, all at 3.83 Å and none of the Ag2–Ag2 pairs at 3.95 Å (0.3 μB on only 2/3 of the Ag)", "energy_meV_per_magnetic_atom": 1.3}, {"order": "spins opposed in none of the Ag2–Ag2 pairs at 3.49 Å, all of the Ag1–Ag2 pairs at 3.58 Å, none at 3.83 Å and 2/3 of the Ag2–Ag2 pairs at 3.95 Å", "energy_meV_per_magnetic_atom": 3.9}, {"order": "spins opposed in all of the Ag2–Ag2 pairs at 3.49 Å, half of the Ag1–Ag2 pairs at 3.58 Å, half at 3.83 Å and 1/3 of the Ag2–Ag2 pairs at 3.95 Å (0.2 μB on only 2/3 of the Ag)", "energy_meV_per_magnetic_atom": 18.9}]}, "structure": {"cell": {"a": 7.903, "b": 7.439, "c": 6.262, "beta": 122.88}, "sites": [["Ag", "2a", 0, 0, 0], ["Ag", "4b", 0.0077, 0.2651, 0.4814], ["Sc", "2a", 0.4548, 0, 0.9494], ["F", "2a", 0.1339, 0, 0.6947], ["F", "2a", 0.338, 0, 0.1931], ["F", "2a", 0.6752, 0, 0.8739], ["F", "4b", 0.1223, 0.3058, 0.2192], ["F", "4b", 0.3821, 0.2293, 0.7287]], "relaxed_in": "r²SCAN", "starting_structure": "a calculated one from the Alexandria database"}, "ground_state": {"method": "r²SCAN", "program": "dft", "energy_above_hull_meV_per_atom": 43}, "notes_on_the_results": {"notes": ["By their coarse meshes of k-points, the list's energies can be several meV off.", "The polarisation is averaged over about 0.1 eV, and is negative since it favours the minority spin.", "Started from a learned potential's guess instead, DFT relaxes the crystal into another form, with space group Cm and 13.94 Å³ per atom, which is 4 meV per atom lower. That form is ferromagnetic, with moments of up to 0.30 μB within atomic spheres.", "The magnetic order is undecided, since the lowest states are too close to rank with confidence. One of them has opposed spins and no net moment, and the values are for another.", "This is the lowest state found from 11 collinear starts. The list's distances and energies, per Ag, are from rougher runs with fewer k-points, on the structure relaxed from parallel spins. With the full k-points, and relaxed only where that promised a gain, the best other state lies 1.3 meV per Ag higher. The list leaves out further states, from +4.4 up.", "The ground state's Fermi level lies about 0.1 eV below a gap of about 2.4 eV, with 1 hole between them for every 11 atoms. It is a half-metal, with its gap in the majority spin."]}}